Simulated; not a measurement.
{"formula": "Cs2Cu2TiSe4", "space_group": "P4_2/mcm", "property": "refractive index and optical absorption", "method": {"name": "r²SCAN+rVV10 by independent particles, moved to HSE06's gap, without excitons, local fields, phonons or spin–orbit coupling", "program": "dft", "known_error": "In our tests on 54 crystals with direct gaps over 1.2 eV, it missed the refractive index measured below the gap by 3% on average, while Abbe numbers were about a quarter too high, and absorption near the edge was often only half the measured."}, "notes": ["The onsets share the error of HSE06's gap. In our tests on nine compounds of Cu with an early transition metal, HSE06 was usually too wide, by 0.3 eV on average, and in two such oxides of Ag it was within 0.25.", "The remaining notes are on the crystal's structure and ground state.", "r²SCAN+rVV10 puts Cu's and Ag's filled d levels too high, so such a compound's gap is typically 0.6 to 1.1 eV too narrow, and can close."], "structure": {"cell": {"a": 5.815, "c": 14.292}, "sites": [["Cs", "4i", 0.2592, 0.2592, 0], ["Cu", "4e", 0, 0.5, 0.25], ["Ti", "2b", 0, 0, 0.25], ["Se", "8o", 0.242, 0.242, 0.3439]], "relaxed_in": "r²SCAN+rVV10", "starting_structure": "a measured one from the Crystallography Open Database"}, "values": {"refractive_index_at_long_wavelengths": 2.39, "electronic_permittivity": 5.7, "refractive_index_at_589_nm": 2.6, "refractive_index_at_589_nm_by_polarisation": {"across c": 2.68, "along c": 2.43}, "birefringence_at_long_wavelengths": 0.173, "birefringence_at_589_nm": 0.251, "abbe_number": null, "onset_of_direct_absorption_at_1_per_μm_eV": 2.72, "onset_above_band_gap_eV": 0.49, "onset_of_direct_absorption_at_10_per_μm_eV": 3.05, "direct_absorption_at_589_nm_per_μm": 0, "efficiency_of_an_ideal_solar_cell_0.5_μm_thick_by_direct_absorption_percent": 6.7}, "ground_state": {"method": "r²SCAN+rVV10", "program": "dft", "energy_above_hull_meV_per_atom": 0, "magnetic_order": "none"}, "notes_on_the_results": {"notes": ["Every transition is moved up by 0.85 eV, which makes the least direct gap 2.68 eV, as in HSE06. The band gap in HSE06 is 2.23 eV, and without phonons nothing is absorbed between the two.", "The transition across r²SCAN+rVV10's least direct gap, at Γ, is forbidden or nearly so: its Kane energy 2|p|²/m is under 0.01 eV. The first transition at that point whose mean Kane energy is 1 eV or more lies 0.91 eV higher.", "The polarisations' onsets lie close together: their spread, from where one reaches 1 per μm to where all do, is 0.07 eV.", "Up to 10 eV, the mean ε₂, smoothed, has peaks of 6.4 at 3.6 eV, 5.6 at 4.2 eV, 6.1 at 6.2 eV and 6.3 at 8.3 eV.", "The mean index rises by 0.2454 from 656 to 486 nm, for an Abbe number of 6.5, which doesn't count, since the crystal absorbs at or near those wavelengths.", "Sunlight (AM1.5G) offers 10.1 mA/cm² above the band gap of 2.23 eV, of which a film 500 nm thick on a mirror, with no reflection at its front, absorbs 3.8 by direct transitions. With only the radiative loss of a perfect absorber with that gap, a film's efficiency would be 6.7%. With so indirect a gap a real film also absorbs with a phonon's help, as silicon does, and could be far more efficient."]}, "run_times": {"this_property": ["HSE06 single point with band energies (18 atoms, 18 k-points, bands at 6 k-points): 41 s on 16 vCPUs (AMD EPYC).", "r²SCAN+rVV10 single point with independent-particle optics, 2 runs (18 atoms, 32 k-points): 59 s (1 k-point for the optics, 43 empty bands) and 12 min (97 empty bands) on 4 vCPUs (AMD EPYC).", "Together these used 64 vCPU-minutes."]}}